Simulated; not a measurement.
{"material": "amorphous SiO₂/largely crystalline HfO₂ with an oxide layer of 75% Ho and 25% Ba", "family": "dipole layers between amorphous silica and largely crystalline hafnia", "design": {"dopant": "Ba", "codopant": "Ho", "share": 75}, "added_cations_1e14_per_cm2": {"Ba": 1.81, "Ho": 5.44}, "method": "Learned potentials made this structure. NEP89 quenched the two films, and PET-MAD relaxed them, and then, with every mass set to 25 u, melted the middle of the stack at 5000 K, held it at 3200 K for 4.5 ps, cooled it to 1400 K in 9 ps and then to 100 K, and relaxed it. r²SCAN in our DFT code at 500 eV (PAW, Γ point, dipole correction) then relaxed it for up to 12 steps, towards 0.12 eV/Å. Atoms tagged 0 stayed where the potentials put them, and those tagged 2 moved as one body. The undoped stacks' and crystalline oxides' values were calculated beforehand in our DFT code, with the same PAW files. A threshold shift is the vacuum step of a blank, which is the same stack with a layer of HfO₂, less this stack's. The learned potential is poor for open 4f shells, so it melted Y in place of Ho, and only the DFT relaxation tells the two apart. There Ho is trivalent, with its 4f electrons held in the core, so their levels are left out of the gap.", "check_against_measurements": "This method missed its check: for six elements, differences between mean shifts were 0.32 V off, where 0.25 was allowed and predicting no change gives 0.44. That supports a large change's direction, and not its size. The other quantities are unchecked. No measured shift was compared for Ba. No measured shift was compared for Ho.", "limits": "There is no silicon channel, gate metal or fixed charge, and the layer was put at the interface by hand. The potentials have no explicit long-range electrostatics. PET-MAD's energies favour large dipoles more than r²SCAN's do, so it probably exaggerates differences between layers. The slab's free faces can set its gap. The melt's height is fixed by an assumed volume for each oxide, which the added thickness mostly repeats.", "note": "This is one small glass. Its step scatters from glass to glass by 0.6 to 1.2 V, depending on the layer, so only the mean of many is a prediction. A state's shares are as our DFT code divides it among the atoms, and another division would give other shares.", "caution": "Some of these results are doubtful; see the notes after them.", "zero_of_the_shifts": "The blank only adds HfO₂ to HfO₂, which should shift nothing, yet its vacuum step lies 0.26 ± 0.05 V from that of the stack with no layer, for an unknown cause. So the zero of these shifts is unsure by about that much, and those from the blank were mostly more negative than the measured ones.", "threshold_shift_of_all_cells_V": {"mean": -0.553, "standard_error": 0.078, "cells": 128, "mean_from_the_stack_with_no_layer": -0.289}, "r2SCAN": {"vacuum_step_hafnia_less_silica_eV": -0.001, "slab_gap_eV": 3.822, "highest_filled_state_shares": {"O": 0.95, "Si": 0.0, "Hf": 0.04, "Ba": 0.0, "Ho": 0.0}, "lowest_empty_state_shares": {"O": 0.64, "Si": 0.24, "Hf": 0.01, "Ba": 0.09, "Ho": 0.02}, "threshold_shift_V": -0.795, "largest_force_left_eV_per_angstrom": 0.095, "dopants": {"Ba": {"effective_coordination_number": 5.18, "oxygen_bond_angstrom": 2.701, "share_of_its_oxygens_on_Si": 0.91, "share_of_its_oxygens_on_Hf": 0.27}, "Ho": {"effective_coordination_number": 5.27, "oxygen_bond_angstrom": 2.236, "share_of_its_oxygens_on_Si": 0.45, "share_of_its_oxygens_on_Hf": 0.66}}, "Si_O_Si_bridges": 40, "oxygens_on_one_Si": 16, "O_O_bonds": 0}, "structure_from_the_learned_potentials": {"cell_angstrom": [10.5, 10.5, 29.0], "elements": "O Si O O Si O O O Si O O O Si Si O O Si O O Si Si Si O O O O O O O Si Si O O Si O Si Si O Si O O O O O O O Si O O Si O Si O Si O Si O O O Si O O O Si O O Si Si O O O O O O Hf O O Hf O Hf O Hf O O Hf O O O O O O Hf O O Hf Hf O O Hf O Hf O O O O O O Hf Hf Hf O Hf O Hf Hf O Hf O O O O Hf O O O Hf Hf O O Hf O O O Hf O O Hf O O O Hf O O O O O Ba O O O O Ba O Ho O Ho Ho O O Ho Ho O Ho", "tags": "1110100111100111100000000110110111001101000010001111101001101001000010112221222212112121221121211111221121111122211211221122122112221211122212211111111111111111111", "positions_angstrom": [[1.024, 9.61, 14.918], [0.107, 0.452, 14.841], [5.962, 6.122, 9.02], [5.727, 4.44, 7.175], [1.974, 5.412, 14.319], [9.86, 3.636, 5.776], [4.069, 10.345, 7.514], [5.975, 8.823, 12.234], [1.946, 1.268, 10.7], [6.81, 3.746, 9.483], [6.12, 6.485, 12.008], [3.89, 1.062, 5.172], [5.192, 7.603, 5.96], [7.065, 2.785, 14.945], [1.048, 4.995, 10.162], [3.172, 5.929, 9.134], [1.557, 6.24, 9.227], [2.062, 2.992, 5.524], [9.553, 6.292, 5.934], [6.739, 4.906, 8.333], [4.602, 10.347, 5.969], [10.162, 10.208, 6.402], [0.714, 2.523, 7.712], [4.682, 3.587, 5.088], [3.867, 2.398, 7.43], [7.505, 7.972, 10.224], [5.32, 7.523, 14.446], [0.279, 1.008, 5.604], [8.734, 2.086, 8.74], [8.555, 8.692, 9.231], [3.622, 2.554, 5.811], [1.364, 7.742, 9.893], [10.205, 0.912, 16.352], [6.081, 7.79, 10.942], [6.201, 0.14, 6.136], [4.479, 6.776, 8.803], [0.63, 8.863, 10.871], [1.699, 10.189, 11.196], [4.22, 1.172, 8.456], [3.209, 1.131, 9.708], [7.399, 4.626, 5.2], [4.439, 8.884, 5.262], [8.222, 4.952, 7.647], [5.248, 6.187, 5.165], [5.799, 1.416, 8.938], [1.017, 6.368, 7.641], [5.783, 4.693, 5.583], [9.318, 7.638, 8.269], [10.103, 3.504, 11.89], [1.044, 4.06, 11.576], [7.943, 7.566, 13.777], [6.445, 7.579, 13.308], [2.164, 2.699, 11.495], [8.778, 4.847, 6.1], [0.472, 8.207, 12.293], [7.301, 9.563, 6.639], [8.658, 9.953, 5.86], [0.452, 1.526, 10.158], [0.909, 4.615, 15.266], [10.303, 7.266, 7.025], [0.67, 1.903, 14.358], [10.142, 0.188, 7.956], [4.367, 7.405, 7.33], [7.244, 2.13, 9.516], [7.586, 9.566, 8.242], [0.325, 8.695, 6.371], [10.347, 1.604, 8.723], [0.586, 2.57, 6.096], [7.544, 1.58, 10.964], [6.732, 8.081, 6.237], [9.716, 9.339, 10.196], [4.72, 7.89, 10.031], [8.659, 9.461, 21.898], [5.159, 6.738, 22.097], [1.66, 8.212, 23.483], [6.651, 7.268, 16.778], [3.401, 1.816, 23.907], [10.406, 0.376, 22.377], [5.152, 4.209, 21.901], [10.406, 5.625, 22.384], [5.194, 5.623, 18.34], [5.162, 8.212, 23.488], [3.418, 5.328, 20.277], [1.656, 10.415, 18.064], [6.907, 0.374, 22.384], [3.404, 8.111, 20.272], [6.905, 1.814, 23.912], [7.015, 2.963, 19.766], [10.409, 9.507, 23.85], [1.657, 6.738, 22.095], [1.708, 5.023, 12.704], [8.773, 3.942, 19.698], [1.656, 1.488, 22.091], [1.656, 5.314, 18.32], [8.653, 2.961, 23.488], [1.851, 9.389, 19.827], [3.395, 0.197, 20.149], [9.09, 7.718, 18.989], [10.435, 6.463, 18.162], [3.158, 6.78, 16.682], [1.654, 2.96, 23.484], [6.912, 9.508, 23.86], [3.321, 2.881, 19.83], [4.534, 8.297, 18.142], [3.409, 7.068, 23.907], [6.826, 0.152, 20.285], [5.08, 2.925, 17.976], [5.179, 4.002, 19.673], [10.42, 1.185, 18.431], [3.358, 6.695, 18.762], [10.406, 1.813, 23.908], [3.407, 5.625, 22.382], [8.658, 6.738, 22.096], [1.961, 8.346, 16.389], [1.61, 3.926, 19.766], [8.656, 1.491, 22.095], [10.446, 3.02, 15.973], [1.53, 7.867, 18.506], [3.411, 9.51, 23.858], [10.41, 7.066, 23.911], [10.382, 5.344, 20.202], [8.44, 9.427, 19.835], [5.164, 9.459, 21.902], [5.157, 1.487, 22.098], [6.99, 5.398, 20.23], [8.66, 8.212, 23.485], [6.906, 5.623, 22.385], [1.351, 2.615, 17.709], [8.72, 5.315, 18.09], [3.406, 0.374, 22.381], [6.897, 4.256, 23.862], [1.663, 9.459, 21.897], [10.454, 2.669, 19.979], [5.153, 2.962, 23.486], [8.64, 0.117, 18.295], [10.448, 10.333, 20.173], [5.086, 9.424, 19.751], [8.648, 4.211, 21.904], [6.911, 7.064, 23.912], [1.654, 4.209, 21.901], [7.18, 6.634, 18.573], [10.399, 4.256, 23.858], [3.402, 4.259, 23.859], [5.271, 0.154, 18.057], [9.415, 10.477, 13.842], [6.244, 4.157, 15.205], [3.17, 8.716, 13.142], [6.81, 2.454, 13.367], [0.005, 7.463, 16.416], [6.742, 8.206, 19.729], [3.538, 5.028, 14.482], [5.017, 3.994, 12.567], [9.115, 2.767, 17.823], [3.404, 1.53, 18.152], [6.708, 1.512, 15.868], [6.961, 1.627, 18.018], [5.059, 5.742, 15.991], [1.705, 7.041, 14.466], [3.511, 9.419, 15.646], [8.826, 1.934, 12.677], [9.983, 8.071, 14.204], [8.716, 3.05, 14.934], [5.472, 9.136, 16.386]]}, "structure_after_r2SCAN": {"cell_angstrom": [10.5, 10.5, 29.0], "elements": "O Si O O Si O O O Si O O O Si Si O O Si O O Si Si Si O O O O O O O Si Si O O Si O Si Si O Si O O O O O O O Si O O Si O Si O Si O Si O O O Si O O O Si O O Si Si O O O O O O Hf O O Hf O Hf O Hf O O Hf O O O O O O Hf O O Hf Hf O O Hf O Hf O O O O O O Hf Hf Hf O Hf O Hf Hf O Hf O O O O Hf O O O Hf Hf O O Hf O O O Hf O O Hf O O O Hf O O O O O Ba O O O O Ba O Ho O Ho Ho O O Ho Ho O Ho", "tags": "1110100111100111100000000110110111001101000010001111101001101001000010112221222212112121221121211111221121111122211211221122122112221211122212211111111111111111111", "positions_angstrom": [[0.937, 9.624, 14.913], [0.03, 0.472, 14.848], [5.96, 6.122, 9.013], [5.727, 4.44, 7.175], [1.943, 5.401, 14.277], [9.86, 3.636, 5.776], [4.069, 10.345, 7.514], [5.93, 8.836, 12.213], [1.935, 1.273, 10.693], [6.813, 3.739, 9.468], [6.086, 6.496, 11.975], [3.89, 1.062, 5.172], [5.192, 7.603, 5.96], [7.007, 2.823, 14.91], [1.036, 4.982, 10.138], [3.17, 5.93, 9.131], [1.553, 6.235, 9.228], [2.062, 2.992, 5.524], [9.553, 6.292, 5.934], [6.739, 4.906, 8.333], [4.602, 10.347, 5.969], [10.162, 10.208, 6.402], [0.714, 2.523, 7.712], [4.682, 3.587, 5.088], [3.867, 2.398, 7.43], [7.493, 7.972, 10.217], [5.243, 7.503, 14.4], [0.279, 1.008, 5.604], [8.735, 2.089, 8.705], [8.55, 8.689, 9.232], [3.622, 2.554, 5.811], [1.355, 7.734, 9.888], [10.137, 0.972, 16.345], [6.064, 7.805, 10.927], [6.201, 0.14, 6.136], [4.479, 6.776, 8.803], [0.623, 8.861, 10.86], [1.693, 10.187, 11.16], [4.22, 1.172, 8.456], [3.196, 1.143, 9.694], [7.399, 4.626, 5.2], [4.439, 8.884, 5.262], [8.222, 4.952, 7.647], [5.248, 6.187, 5.165], [5.793, 1.415, 8.946], [1.017, 6.368, 7.641], [5.783, 4.693, 5.583], [9.318, 7.638, 8.269], [10.074, 3.505, 11.873], [1.013, 4.056, 11.56], [7.887, 7.594, 13.734], [6.385, 7.582, 13.287], [2.147, 2.702, 11.482], [8.778, 4.847, 6.1], [0.451, 8.232, 12.289], [7.301, 9.563, 6.639], [8.658, 9.953, 5.86], [0.444, 1.524, 10.154], [0.863, 4.625, 15.207], [10.303, 7.266, 7.025], [0.591, 1.907, 14.319], [10.142, 0.188, 7.956], [4.367, 7.405, 7.33], [7.258, 2.128, 9.515], [7.586, 9.566, 8.242], [0.325, 8.695, 6.371], [10.347, 1.604, 8.723], [0.586, 2.57, 6.096], [7.598, 1.573, 10.949], [6.732, 8.081, 6.237], [9.713, 9.34, 10.182], [4.712, 7.907, 10.004], [8.53, 9.531, 21.853], [5.031, 6.808, 22.052], [1.532, 8.282, 23.438], [6.533, 7.343, 16.736], [3.273, 1.886, 23.862], [10.278, 0.446, 22.332], [5.024, 4.278, 21.856], [10.278, 5.694, 22.339], [5.1, 5.705, 18.298], [5.033, 8.281, 23.443], [3.311, 5.407, 20.229], [1.538, 10.666, 18.164], [6.779, 0.444, 22.339], [3.263, 8.187, 20.212], [6.777, 1.884, 23.867], [6.904, 3.048, 19.729], [10.281, 9.577, 23.805], [1.529, 6.807, 22.05], [1.7, 5.026, 12.663], [8.648, 4.032, 19.651], [1.528, 1.558, 22.046], [1.538, 5.457, 18.313], [8.525, 3.03, 23.443], [1.729, 9.483, 19.777], [3.297, 0.273, 20.117], [8.977, 7.836, 18.921], [10.302, 6.568, 18.121], [3.123, 6.724, 16.627], [1.525, 3.03, 23.44], [6.784, 9.577, 23.816], [3.191, 2.972, 19.799], [4.425, 8.364, 18.095], [3.28, 7.138, 23.862], [6.685, 0.242, 20.22], [4.977, 3.014, 17.955], [5.069, 4.088, 19.64], [10.284, 1.284, 18.443], [3.251, 6.763, 18.72], [10.277, 1.883, 23.863], [3.279, 5.695, 22.337], [8.53, 6.808, 22.051], [1.899, 8.219, 16.242], [1.48, 4.019, 19.718], [8.528, 1.561, 22.05], [10.37, 3.066, 15.964], [1.443, 8.01, 18.348], [3.283, 9.58, 23.814], [10.282, 7.135, 23.866], [10.247, 5.438, 20.145], [8.313, 9.521, 19.802], [5.036, 9.528, 21.857], [5.029, 1.557, 22.053], [6.87, 5.483, 20.179], [8.532, 8.281, 23.44], [6.778, 5.693, 22.34], [1.222, 2.774, 17.7], [8.603, 5.419, 18.036], [3.278, 0.444, 22.336], [6.768, 4.326, 23.817], [1.535, 9.529, 21.853], [10.32, 2.762, 19.968], [5.025, 3.032, 23.442], [8.516, 0.22, 18.269], [10.305, 10.403, 20.147], [4.961, 9.502, 19.709], [8.519, 4.28, 21.859], [6.782, 7.134, 23.868], [1.525, 4.279, 21.856], [7.066, 6.724, 18.54], [10.27, 4.326, 23.813], [3.274, 4.329, 23.814], [5.129, 0.233, 17.996], [9.325, 10.486, 13.862], [6.176, 4.2, 15.103], [3.149, 8.775, 13.096], [6.772, 2.432, 13.34], [-0.103, 7.421, 16.301], [6.624, 8.295, 19.683], [3.498, 5.017, 14.473], [4.954, 3.986, 12.594], [8.99, 2.865, 17.782], [3.286, 1.631, 18.163], [6.63, 1.594, 15.871], [6.821, 1.686, 18.021], [5.021, 5.776, 15.966], [1.678, 7.035, 14.405], [3.431, 9.355, 15.56], [8.8, 1.95, 12.714], [9.898, 8.123, 14.162], [8.652, 3.095, 14.882], [5.358, 9.19, 16.382]]}, "notes_on_the_results": {"known_limit": "Where our DFT code holds a lanthanide's 4f shell in the core, it uses pslibrary's PAW files with an added f projector. That projector was set by agreement with VASP, so a repeat in VASP isn't wholly independent. "}, "run_times": ["melt and quench of 2 cells with the learned potential PET-MAD, 64 runs (163 atoms): 2,783 to 5,676 s each on 4 vCPUs (AMD EPYC, Intel Xeon).", "r²SCAN relaxation in our DFT code, 128 runs (163 atoms): 131 to 1,271 s each on 16 vCPUs (AMD EPYC, Intel Xeon).", "HSE06 single point in our DFT code, 4 runs (163 atoms): 660 to 1,453 s each on 16 vCPUs (Intel Xeon)."]}